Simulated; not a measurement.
{"film": "amorphous In–Ga–Zn oxide (In:Ga:Zn = 2:1:2)", "defect": "one added H", "method": "Plane-wave PAW DFT in VASP 6.6.1, with the potentials In_d, Ga_d_GW, Zn, O and H, at 450 eV, in a periodic amorphous cell of about 72 metal atoms, made self-consistent at the one k-point (¼, ¼, ¼). Each run begins with a rough one in PBEsol, which in a charged cell gives a BRMIX warning, as it starts from neutral atoms. Every run is a single point at a structure that r²SCAN relaxed in our DFT code, in a cell that a learned potential had quenched. A defect's structure is a minimum from a search about one site. It needn't be the lowest there, nor its charge the stable one. The cell has one defect for about 100 O, and a uniform background cancels any charge. Its O are matched to the perfect film's by the least movement, which also names any vacant site, and a distance from the defect is from the nearest of that site and its H. r²SCAN and LAK are meta-GGAs, and HSE06 is a screened hybrid. A quadrupole coupling, as NMR sees it, is C_Q = eQV_zz/h, where V_zz is the largest principal value in size of the electric field gradient at the nucleus, with the atoms at rest and no spin. η is that tensor's asymmetry, from 0 to 1, and near 1 the sign of C_Q means little. Q is 2.85783 for ²H, −25.58 for ¹⁷O, 772 for ¹¹⁵In, 107 for ⁷¹Ga and 122 for ⁶⁷Zn, in mb (Pyykkö, Mol. Phys. 116, 1328, 2018), the last good to 8%. The cores are frozen, so their polarisation is left out. The atoms described are any H, any hydroxyl's O, the nearest metal to any H on metal and, where electrons are trapped, the nearby metal or pair of metals whose spheres gain most s electrons in r²SCAN. Beside an H, those must also match the metals that hold the electrons in our DFT code. If that leaves no O or no metal, the most changed one is added, which is that within 4 Å whose 1s level the defect moves most, up or down. In, Ga and Zn count as bonded to O within 2.65, 2.35 and 2.5 Å, and to H within 2.45, 2.2 and 2.25, and H to O within 1.3.", "film's_making": "The film is modelled by 7 cubic, periodic and stoichiometric cells of 161 atoms, with no surface and no hydrogen of their own. A learned potential cooled each from a melt, at 10 K/ps from 1,900 to 700 K, at no pressure. 1 more of this film's cells was dropped for beginning to crystallise. r²SCAN relaxed the cells to zero pressure, though a cube keeps a shear stress of about 1 GPa, and aged them: it put a vacancy (neutral, and +2) or a proton at each O, or a hydride beside each metal atom, relaxed, undid that and relaxed again, and kept any form that was over 0.04 eV lower with no O–O or metal–metal bond. A wider search can still find lower ones. A sputtered or ALD film isn't made so, and its structure may differ.", "known_errors": "Against PySCF's r²SCAN with all electrons in 11 small molecules, the gradients at In, Ga and Zn were on average 10 to 12% too small with the usual potentials, and 2 to 4% with semicore ones, which free the next s and p shells. With either they were about 4% too small at O, and 3% too large at H. In four cells of amorphous InGaZnO₄, semicore potentials raised In's by 10%, Ga's by 9% and Zn's by 4%. No value here is corrected for that. In five defects' cells with the usual potentials, a cutoff of 600 eV or four k-points moved an element's in r²SCAN by under 1% on average. No larger cell was tried, and no second code has repeated a film.", "lab_check": "Against seven measured couplings of Zn, Ga and O in crystalline oxides and hydroxides, r²SCAN's median miss was 20%, which misses our bar of 15%, LAK's 20% and HSE06's 18%. r²SCAN's were 20 to 26% too small at three Ga, 43% at the one Zn, and up to 17% too large at three O. With semicore potentials, which we tried afterwards, its median miss was 18%. We found none at In or H, or in a film.", "series": "Quadrupole couplings: added H atoms in amorphous In–Ga–Zn oxide (In:Ga:Zn = 2:1:2)", "cell": {"name": "cell 7, site 159", "atoms_with_no_defect": "In28 Ga14 Zn28 O91", "side_Å": 12.69, "film's_density_g/cm³": 6.03}, "charge": "+1", "hydrogen_is": "a hydroxyl", "atoms_within_4_Å_of_the_defect_or_described_below,_by_their_numbers_in_this_cell,_xyz_in_Å": "H 161: 0.00 0.00 0.00; O 74: 0.70 0.65 0.20; O 95: -1.06 -1.48 0.40; In 1: -0.31 2.22 1.09; In 12: 0.75 -2.40 0.37; O 141: 1.55 -1.53 -1.34; In 4: 1.52 1.66 -1.54; O 86: -1.99 1.01 1.82; O 159: -2.05 1.95 -0.89; Zn 66: -1.83 -1.00 2.13; In 20: -2.32 -1.97 -1.21; O 101: 0.18 1.35 -3.01; Zn 69: -1.73 1.20 -2.61; Ga 34: -3.20 1.16 0.33; O 111: 0.43 3.37 -0.60; O 120: 1.54 -2.17 2.28; O 140: -1.95 -0.71 -2.87; O 160: 3.34 0.69 -1.04; Ga 32: 3.37 -1.13 -1.24; O 109: -3.72 -0.50 -0.31; O 148: -0.75 -3.32 -1.99; O 107: 0.11 2.47 3.12", "nuclei": [{"nucleus": "²H of atom 161", "is": "a hydroxyl's H", "neighbours_(and_how_many_O_each_metal_has)": "nearest O at 0.979 and 1.86 Å; its O has In at 2.07 Å (6 O), In at 2.17 Å (5 O)", "C_Q_MHz": {"r²SCAN": 0.248, "LAK": 0.247, "HSE06": 0.25}, "η": {"r²SCAN": 0.05, "LAK": 0.05, "HSE06": 0.05}}, {"nucleus": "¹⁷O of atom 74", "is": "a hydroxyl's O", "neighbours_(and_how_many_O_each_metal_has)": "In at 2.07 Å (6 O), In at 2.17 Å (5 O); H at 0.979 Å", "from_the_defect_Å": 0.98, "in_the_perfect_film": "In at 2.06 Å (6 O), In at 2.08 Å (4 O), In at 2.16 Å (5 O)", "moved_from_there_Å": 0.36, "in_the_perfect_film_in_r²SCAN": {"C_Q_MHz": 4.02, "η": 0.29}, "C_Q_MHz": {"r²SCAN": -5.48, "LAK": -5.7, "HSE06": -5.52}, "η": {"r²SCAN": 0.61, "LAK": 0.52, "HSE06": 0.64}}, {"nucleus": "¹¹⁵In of atom 12", "is": "the most changed metal within 4 Å", "neighbours": "O at 2.03, 2.07, 2.08 and 2.11 Å; nearest metal Ga at 3.32 Å", "from_the_defect_Å": 2.54, "in_the_perfect_film": "O at 2.01, 2.06, 2.08 and 2.09 Å; nearest metal Ga at 3.19 Å", "moved_from_there_Å": 0.94, "in_the_perfect_film_in_r²SCAN": {"C_Q_MHz": 172, "η": 0.93}, "C_Q_MHz": {"r²SCAN": 223, "LAK": 219, "HSE06": 234}, "η": {"r²SCAN": 0.37, "LAK": 0.37, "HSE06": 0.37}}], "other_atoms_within_4_Å": {"columns": "the atom (and its neighbours), its distance from the defect in Å, C_Q in MHz in the perfect film in r²SCAN, the same here in r²SCAN, LAK and HSE06, and η here in r²SCAN", "rows": ["O 95 (In2Zn) 1.86 5.57 4.11 3.72 4.34 0.34", "In 1 (6 O) 2.50 232 256 253 266 0.54", "O 141 (In2Ga) 2.56 5.06 5.29 4.98 5.49 0.23", "In 4 (5 O) 2.73 187 195 192 205 0.83", "O 86 (In2GaZn) 2.88 -2.44 -2.62 -2.59 -2.68 0.72", "O 159 (In2GaZn) 2.96 3.42 3.70 3.39 3.85 0.74", "Zn 66 (4 O) 2.98 23.9 24.5 24.9 24.7 0.13", "In 20 (6 O) 3.28 -171 -144 -143 -152 0.15", "O 101 (In2Zn) 3.31 5.05 4.90 4.52 -5.17 0.97", "Zn 69 (4 O) 3.35 20.8 17.8 18.0 18.3 0.75", "Ga 34 (4 O) 3.42 9.0 7.8 7.9 8.2 0.53", "O 111 (In3Ga) 3.45 1.03 1.31 1.28 1.36 0.71", "O 120 (In2Ga) 3.50 6.06 6.11 5.66 6.38 0.46", "O 140 (InGaZn) 3.54 4.26 4.33 4.02 4.54 0.60", "O 160 (In2Ga) 3.57 4.27 4.86 4.51 5.07 0.44", "Ga 32 (4 O) 3.76 -10.2 -10.5 -10.6 -11.0 0.29", "O 109 (In2Ga) 3.77 4.59 4.64 4.33 4.88 0.51", "O 148 (In3Zn) 3.94 1.76 1.18 1.09 1.32 0.57", "O 107 (In3Ga) 3.98 4.16 4.42 4.11 4.64 0.29"]}, "run_times": ["r²SCAN ground state, with core levels and field gradients, in VASP, 2 runs (161 to 162 atoms): 686 to 858 s each on 16 vCPUs (AMD EPYC).", "LAK ground state, with core levels and field gradients, in VASP (162 atoms): 745 s on 16 vCPUs (AMD EPYC).", "HSE06 ground state, with core levels and field gradients, in VASP (162 atoms): 2,916 s on 16 vCPUs (AMD EPYC)."]}